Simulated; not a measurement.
{"formula": "Pd14AgAu", "space_group": "Amm2", "property": "magnetocrystalline anisotropy and orbital moments", "method": {"name": "r²SCAN with spin–orbit coupling, in the projected form, by second variation, summed by tetrahedra, without the spins' canting", "program": "dft", "known_error": "On 20 ferromagnetic metals in our tests, given their measured structures and orders, it had the measured easy direction for 16 and the anisotropy constant within a factor of two for 10, but another order can reverse its sign. r²SCAN has no unique form for spins that can tilt. On 60 random magnets with small cells, in the DFT code but with smearing, older PAW data and coarser k-meshes, the spin–orbit part in its multicollinear form, which we trust less, differed from the projected form's by a median of 21%, and had the other sign for 6."}, "notes": ["The anisotropy is for 0 K, and includes the dipolar energy. We haven't tested the orbital moments against measurements.", "An element's sites are numbered as they come in the structure."], "caution": "Some of these results are doubtful; see the notes after them.", "structure": {"cell": {"a": 9.162, "b": 5.543, "c": 9.623}, "sites": [["Pd", "2a", 0, 0, 0], ["Pd", "2a", 0, 0, 0.5], ["Pd", "4c", 0.2482, 0, 0.1653], ["Pd", "4c", 0.2488, 0, 0.6652], ["Pd", "4d", 0, 0.2499, 0.2498], ["Pd", "4e", 0.5, 0.2498, 0.0811], ["Pd", "8f", 0.2469, 0.2498, 0.4164], ["Ag", "2b", 0.5, 0, 0.3313], ["Au", "2b", 0.5, 0, 0.8314]], "relaxed_in": "r²SCAN", "starting_structure": "a calculated one from the Alexandria database"}, "values": {"anisotropy_constant_MJ_per_m3": 0.066, "anisotropy_energy_meV_per_magnetic_atom": 0.0072, "easy_axis": "b", "hard_axis": "a", "direction_is_clear_of_the_k_point_error": false, "spin_magnetisation_T": 0.25, "orbital_moments_μB": {"spins along b": {"Pd1": 0.068, "Pd2": 0.071, "Pd3": 0.055, "Pd4": 0.044, "Pd5": 0.058, "Pd6": 0.033, "Pd7": 0.043, "Au": 0.034}, "spins along c": {"Pd1": 0.064, "Pd2": 0.066, "Pd3": 0.052, "Pd4": 0.047, "Pd5": 0.06, "Pd6": 0.04, "Pd7": 0.046, "Au": 0.022}}}, "ground_state": {"method": "r²SCAN", "program": "dft", "energy_above_hull_meV_per_atom": 23, "magnetic_order": "ferromagnetic"}, "notes_on_the_results": {"notes": ["Spin–orbit coupling is added to the collinear state by second variation. In r²SCAN the spin moments within atomic spheres are Pd1 0.45, Pd2 0.44, Pd3 0.40, Pd4 0.37, Pd5 0.47, Pd6 0.28, Pd7 0.37, Au 0.04 μB.", "The easiest direction comes out as b. Spins along c cost 0.0072 meV per magnetic atom more, and along a, the hardest, 0.1673. The barrier between the first two is K = 0.066 MJ/m³, to within about 0.095 from the k-points and how they are summed. K is too near its error, so which direction is easier isn't settled.", "In meV per magnetic atom, the energy along c less that along b is made of +0.0130 from spin–orbit coupling in second variation with smearing, −0.0059 from removing the smearing and +0.0001 from the dipolar fields between the atoms (without a sample's shape). Half the change in each element's spin–orbit energy is Pd −0.0129, Ag −0.0002, Au +0.0261. That splits what two elements cause together equally between them, and would add up to the first part if second order were exact.", "Orbital moments are means over a site's atoms, projected on orthogonalised (Löwdin) atomic orbitals, in second variation, and positive where parallel to the atom's spin.", "The anisotropy field 2|K|/M would be 0.67 T and the hardness 1.17, but no field, magnetic hardness or energy product is given as a value, since K's sign isn't settled.", "The elements' parts nearly cancel, so second variation may be far off a self-consistent result.", "The dipolar part is summed over the spin density of the run without spin–orbit coupling. It leaves out each atom's field on itself, taking an atom to be all the points that lie nearest to it.", "In its projected form, r²SCAN sees the spin density only along the direction that is being tested, so a tilt of the spins away from that direction has no exchange field. Symmetry lets the spins cant when they lie along some of these directions. The projected form leaves out the energy of that canting, which can exceed the whole anisotropy, and reverse its sign.", "The finest k-mesh has 5,292 points. The directions' energies are summed on it by tetrahedra, which have no smearing but converge more slowly with the k-mesh. The density, the spin and orbital moments and the elements' shares have a Gaussian smearing of 0.1 eV. The PAW data and the cutoff, of 462 eV, are the defaults of the DFT code.", "The remaining notes are on the crystal's structure and ground state.", "DFT often gives a metal weak moments that the real one lacks, so this one's may not be real."]}, "run_times": {"this_property": ["r²SCAN single point (16 atoms, 196 k-points, spin-polarised): 90 s on 8 vCPUs (Intel Xeon).", "NumPy and SciPy, dipolar sum over the spin density: 11 s on 8 vCPUs (Intel Xeon).", "r²SCAN single point with force-theorem magnetic anisotropy, continued from the converged state, 2 runs (16 atoms, 196 k-points, spin-polarised): 18 min (1,568-point k-mesh for the non-self-consistent bands) and 42 min (5,292-point k-mesh for the non-self-consistent bands) on 8 vCPUs (Intel Xeon).", "Together these used 8.2 vCPU-hours."]}}